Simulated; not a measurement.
{"formula": "BaSrNb4O12", "space_group": "P4/mmm", "property": "spin–orbit splittings at the band edges", "method": {"name": "r²SCAN with spin–orbit coupling", "program": "dft", "known_error": "In our tests on 11 semiconductors with no atom heavier than tellurium, r²SCAN's split-off energies were typically 5% under the measured ones (in Carrier and Wei, arXiv:cond-mat/0403409), while its gaps are usually too narrow, and its spin splittings have had only one test against measurement (Sakano et al., arXiv:1205.3005)."}, "notes": ["The bands, and so the gap, were made self-consistent with spin–orbit coupling, with no atom moved.", "The crystal has an inversion, which with time reversal keeps every level twofold, so no band's spins are split.", "The remaining notes are on the crystal's structure and ground state.", "The gap in r²SCAN is typically 20 to 30% too narrow, by our tests."], "caution": "Some of these results are doubtful; see the notes after them.", "structure": {"cell": {"a": 5.622, "c": 7.949}, "sites": [["Ba", "1a", 0, 0, 0], ["Sr", "1d", 0.5, 0.5, 0.5], ["Nb", "4i", 0, 0.5, 0.252], ["O", "2e", 0, 0.5, 0.5], ["O", "2f", 0, 0.5, 0], ["O", "8r", 0.2518, 0.2518, 0.2546]], "relaxed_in": "r²SCAN", "starting_structure": "a calculated one from the Materials Project"}, "values": {"r²SCAN_gap_without_the_coupling_eV": 1.88, "r²SCAN_gap_with_the_coupling_eV": 1.84, "valence_top_at": "Γ", "conduction_bottom_at": "Γ", "valence_spin_splitting_meV": 0, "valence_spin_splitting_coefficient_α_eV_Å": 0, "conduction_spin_splitting_meV": 0, "conduction_spin_splitting_coefficient_α_eV_Å": 0}, "measured": ["Measured on Sr0.5Ba0.5Nb2O6 (tetragonal tungsten bronze, P4bm): band gap 3.26 eV (ceramic, spectroscopic ellipsometry).", "Measured on Ba0.5Sr0.5Nb2O6 (alloy, P4bm): optical gap 3.4 eV (indirect, with tail to 2.6 eV, photoelectrolysis quantum efficiency)."], "ground_state": {"method": "r²SCAN", "program": "dft", "energy_above_hull_meV_per_atom": 86, "magnetic_order": "none"}, "notes_on_the_results": {"notes": ["Without the coupling, the conduction edge at Γ has three levels within 1.8 meV. With it, the second pair of levels there lies 1.0 meV higher than the first, and the third 118 meV higher. The closest fit to one threefold level has a split-off energy of 117 meV, with the reverse of the coupling's sign in p orbitals. That doesn't count as a value, since without the coupling another level lies only 146 meV beyond them, and may be among those pairs.", "Without the coupling, the valence edge isn't a threefold level that lies clear of the other bands, so it gets no split-off energy."]}, "run_times": {"this_property": ["r²SCAN+SOC single point with band energies (18 atoms, 36 k-points, with a search for the band edges over many further k-points): 9 s on 16 vCPUs (AMD EPYC)."]}}